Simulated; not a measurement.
{"formula": "Nb5Si3N", "space_group": "P6_3/mcm", "property": "Bader charges", "method": {"name": "r²SCAN, with Bader's analysis of the density", "program": "our DFT code", "known_error": "In our tests on over 100 crystals, our DFT code's and VASP's mean charges of an element differed by 0.01 e in the median, and by about 0.3 e at most, in perchlorates, where our DFT code's match a calculation with all the electrons."}, "notes": ["Sites are numbered by element in the order of the structure's list, and are given only where an element's atoms differ by 0.05 e or more.", "A Bader charge is not an oxidation state: in a salt it's usually smaller, and in an alloy it also counts how the atoms share the space.", "Our own script averages the atoms' charges, and gives any maximum of the density on a bond between two like atoms of a non-metal or metalloid to those atoms.", "Electrons between the atoms, as in an electride, count as an atom's unless the density has a maximum there."], "structure": {"cell": {"a": 7.499, "c": 5.374}, "sites": [["Nb", "4d", "1/3", "2/3", 0], ["Nb", "6g", 0.2327, 0, 0.25], ["Si", "6g", 0.5934, 0, 0.25], ["N", "2b", 0, 0, 0]], "relaxed_in": "r²SCAN", "starting_structure": "a calculated one from the Materials Project"}, "values": {"mean_charges_e": {"Nb": 1.07, "Si": -1.23, "N": -1.65}, "charges_of_unlike_sites_e": {"Nb1": 0.8, "Nb2": 1.25}, "mean_basin_volumes_Å3": {"Nb": 13.6, "Si": 17.6, "N": 9.8}}, "ground_state": {"method": "r²SCAN", "program": "our DFT code", "energy_above_hull_meV_per_atom": 3, "magnetic_order": "none"}, "run_times": {"this_property": ["Our DFT code, r²SCAN single point with Bader charges (18 atoms, 441 k-points): 37 s on 4 vCPUs (AMD EPYC)."]}}